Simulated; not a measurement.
{"formula": "Ag2MgSnTe4", "space_group": "I-4", "property": "surface energy and band edges", "of": {"face": "(1 0 3)", "terminations": ["Te, with Mg at 0.43 Å, Te at 0.86 Å and Ag at 1.31 Å beneath it as cut", "Sn, with Te at 0.45 Å and Ag at 0.88 Å beneath it as cut"]}, "method": {"name": "r²SCAN+rVV10 on a slab, with HSE06 for the band edges that are marked so", "program": "dft", "known_error": "We haven't tested such a face's values against measurement."}, "notes": ["The cut breaks 4.0 Ag–Te (2.76 to 2.79 Å), 2.7 Sn–Te (2.78 Å) and 1.3 Mg–Te (2.78 Å) bonds per nm², for the two new faces together.", "The slab's two sides differ, so its energy and stress are their means, and any pair of numbers is in the order of the terminations.", "The slab is bare and stoichiometric. A learned potential (PET-OMat) chose its cut and starting positions, from which r²SCAN+rVV10 relaxed it, with its middle held. A reconstruction may have been missed.", "The remaining notes are on the crystal's structure and ground state.", "r²SCAN+rVV10 puts Cu's and Ag's filled d levels too high, so such a compound's gap is typically 0.6 to 1.1 eV too narrow, and can close.", "With spin–orbit coupling a gap in r²SCAN+rVV10 is usually too narrow, so it needn't be nearer the real one than the gap without."], "caution": "Some of these results are doubtful; see the notes after them.", "structure": {"cell": {"a": 6.453, "c": 12.691}, "sites": [["Ag", "2a", 0, 0, 0], ["Ag", "2c", 0, 0.5, 0.25], ["Mg", "2b", 0, 0, 0.5], ["Sn", "2d", 0, 0.5, 0.75], ["Te", "8g", 0.2481, 0.2499, 0.8759]], "relaxed_in": "r²SCAN+rVV10", "starting_structure": "a calculated one from the Alexandria database", "slab": {"atoms": 40, "thickness_A": 17.7, "surface_cell": {"a": 6.45, "b": 12.02, "gamma": 105.6}}}, "values": {"mean_surface_energy_J_per_m2": 0.46, "ionisation_energy_eV": null, "electron_affinity_eV": null, "mean_tensile_surface_stress_averaged_over_directions_N_per_m": 0.1, "outer_atoms_move_out_from_slab_middle_A": [{"Te": -0.21}, {"Sn": -1.24}]}, "ground_state": {"method": "r²SCAN+rVV10", "program": "dft", "energy_above_hull_meV_per_atom": 35, "magnetic_order": "none"}, "notes_on_the_results": {"notes": ["Once relaxed, the slab seems to have an electric field inside, which tilts its levels from one face to the other. So its levels are unreliable, and aren't given as values.", "Relaxing forms new Te–Te bonds of 2.81 Å.", "It moves Sn atoms by up to 1.6 Å, so the values are of a face that has rearranged, and may no longer end as it was cut.", "The values leave out spin–orbit coupling, which takes the crystal's gap from 0.65 to 0.48 eV, and can move both band edges.", "Another cut of this face, which the learned potential puts about as low or lower, wasn't calculated to the end or failed a check."]}, "run_times": {"this_property": ["The learned potential PET-OMat, first guess at the structure, which DFT may not use (8 atoms): 8 s on 4 vCPUs (AMD EPYC).", "The learned potential PET-OMat, screening and relaxations of candidate slabs, 5 runs (at most 128 atoms): from 32 s (1 face) to 4.8 min (14 faces) on 16 vCPUs, summing to 8.6 min.", "r²SCAN+rVV10 single point, 36 runs: from 21 s (24 atoms, 9 k-points, cell with vacuum) to 6.3 min (80 atoms, 25 k-points, cell with vacuum) on 16 vCPUs (AMD EPYC), summing to 61 min.", "r²SCAN+rVV10 single point, 4 runs (8 atoms): from 28 s (128 k-points) to 36 s (120 k-points) on 4 vCPUs (AMD EPYC), summing to 2.1 min.", "r²SCAN+rVV10 relaxation in a fixed cell, 5 runs (cell with vacuum): from 46 s (24 atoms, 8 k-points, 6 steps) to 3.0 min (40 atoms, 25 k-points, 6 steps) on 16 vCPUs (AMD EPYC), summing to 7.5 min.", "HSE06 single point with band energies (8 atoms, 75 k-points, bands at 2 k-points): 39 s on 16 vCPUs (AMD EPYC).", "HSE06 single point, 3 runs: from 71 s (8 atoms, 75 k-points) to 15 min (24 atoms, 9 k-points, cell with vacuum) on 16 vCPUs (AMD EPYC), summing to 31 min.", "r²SCAN+rVV10 single point with band energies (8 atoms, 75 k-points, bands at 1 k-point): 15 s on 4 vCPUs (AMD EPYC).", "r²SCAN+rVV10 single point with band energies (40 atoms, 15 k-points, bands at 17 k-points, cell with vacuum): 1.9 min on 16 vCPUs (AMD EPYC).", "Together these used 30 vCPU-hours.", "These runs were for 9 cuts of its faces together."]}}